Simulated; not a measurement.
{"formula": "TbFe(CN)6·4H2O", "space_group": "Cmcm", "property": "phonon spectrum", "method": {"name": "harmonic phonons by finite displacements in r²SCAN+rVV10", "program": "Our DFT code for the forces and phonopy 4.13 for the interpolation, with our own scripts for the force constants and sums", "known_error": "In our tests of r²SCAN on magnetic insulators, mostly with a U, the highest optical frequency at Γ, without any longitudinal shift, was typically 1% from the measured one and at worst 35% (17 crystals), and the entropy, which lacks the spins' part, up to 22% too low (4)."}, "notes": ["The force constants are from frozen waves at 6 distinct wavevectors, on a superlattice that is at least 14 Å across.", "The LO–TO splitting is from Born charges and ε∞ found by perturbation theory in our DFT code with PBEsol+U, on the crystal as relaxed in PBEsol+U, with a U of 3.5 eV on Fe, so the longitudinal modes and the highest frequency are less sure than the rest.", "The optical frequencies at Γ are without the shift of the longitudinal modes.", "The sums over the modes are given whether or not the crystal survives to each temperature, and leave out anharmonicity, thermal expansion and the spins' part.", "The sums also lack the part of the 4f electrons that are held in the core.", "An instability between the calculated wavevectors could be missed, as could a weak one to a uniform strain.", "The Debye temperature is that of a Debye spectrum with the same mean frequency, and can lie far from the usual one, which rests on the sound waves.", "The dispersion's lines are in the reciprocal axes of the conventional cell, and run from Γ up to the wave that doubles the primitive cell. A point with * is interpolated, which is least sure for the lowest branches, and can make a real mode imaginary. At ζ = 0 the longitudinal modes have their shift for that direction. Only the lowest and the highest modes are listed, and … stands for the rest.", "Wavevectors q are in the reciprocal axes of the conventional cell. After ≡ comes the shortest equivalent one.", "Our tests of these vibrations against measurement had no crystal with a partly filled 4f shell in the core.", "The remaining notes are on the crystal's structure and ground state.", "Tb is calculated as trivalent, with its 4f electrons held in the core, so their moment and levels are left out. Its PAW file is pslibrary's, regenerated with an added f projector that was set by agreement with VASP.", "Tb's filled 4f level can really lie above the anions' bands, and narrow the gap greatly.", "Without a U, the gap in r²SCAN+rVV10 of a compound with moments on an open d shell can be several times too narrow.", "r²SCAN+rVV10 can choose the wrong magnetic order, or give one to a crystal that really has none."], "caution": "Some of these results are doubtful; see the notes after them.", "values": {"has_imaginary_modes": null, "highest_frequency_cm-1": 3756, "optical_frequencies_at_gamma_cm-1": [43, 46, 49, 64, 70, 72, 77, 84, 93, 99, 102, 113, 113, 119, 122, 123, 125, 130, 130, 134, 134, 136, 136, 138, 146, 146, 150, 152, 159, 166, 166, 169, 175, 188, 190, 193, 196, 196, 202, 204, 205, 209, 222, 230, 230, 235, 242, 243, 247, 252, 256, 290, 301, 314, 314, 331, 342, 344, 346, 347, 350, 351, 352, 388, 389, 393, 393, 395, 401, 401, 405, 408, 410, 416, 419, 449, 454, 457, 459, 460, 463, 464, 464, 465, 465, 467, 468, 475, 475, 480, 480, 480, 489, 499, 499, 512, 524, 524, 528, 538, 556, 576, 578, 596, 596, 643, 646, 678, 681, 709, 709, 755, 755, 779, 781, 786, 786, 1613, 1613, 1615, 1618, 1653, 1654, 1708, 1708, 2167, 2168, 2174, 2176, 2190, 2190, 2192, 2196, 2197, 2197, 2217, 2218, 3425, 3425, 3449, 3449, 3459, 3465, 3492, 3512, 3596, 3602, 3606, 3610, 3748, 3748, 3749, 3749], "highest_longitudinal_frequency_at_gamma_cm-1": 3756, "frequencies_at_zone_boundary_cm-1": {"q = (0, 0, 1/2)": [28, 28, 34, 34, 62, 62, 64, 64, 71, 71, 80, 80, 89, 89, 112, 112, 116, 116, 128, 128, 132, 132, 134, 134, 135, 135, 143, 143, 155, 155, 158, 158, 166, 166, 176, 176, 184, 184, 194, 194, 202, 202, 205, 205, 221, 221, 222, 222, 240, 240, 249, 249, 255, 255, 298, 298, 314, 314, 338, 338, 344, 344, 348, 348, 352, 352, 388, 388, 394, 394, 397, 397, 405, 405, 409, 409, 416, 416, 453, 453, 459, 459, 460, 460, 464, 464, 465, 465, 472, 472, 473, 473, 480, 480, 485, 485, 499, 499, 516, 516, 526, 526, 549, 549, 577, 577, 596, 596, 644, 644, 681, 681, 709, 709, 755, 755, 783, 783, 786, 786, 1613, 1613, 1617, 1617, 1653, 1653, 1708, 1708, 2168, 2168, 2175, 2175, 2190, 2190, 2196, 2196, 2197, 2197, 2218, 2218, 3425, 3425, 3449, 3449, 3462, 3462, 3516, 3516, 3598, 3598, 3608, 3608, 3748, 3748, 3749, 3749], "q = (1, 0, 0) ≡ (0, 1, 0)": [34, 42, 52, 56, 60, 61, 66, 73, 74, 79, 87, 96, 98, 109, 114, 114, 117, 119, 121, 128, 130, 130, 133, 136, 138, 141, 141, 142, 143, 155, 156, 159, 159, 164, 171, 172, 181, 184, 184, 187, 187, 192, 202, 203, 216, 223, 227, 231, 235, 237, 241, 243, 253, 256, 286, 303, 321, 322, 336, 346, 347, 349, 351, 352, 353, 354, 388, 389, 392, 395, 397, 403, 404, 408, 410, 415, 417, 422, 450, 454, 457, 459, 460, 461, 463, 463, 463, 467, 467, 469, 470, 476, 477, 482, 482, 484, 499, 504, 509, 521, 526, 527, 534, 558, 576, 585, 597, 599, 640, 647, 678, 687, 701, 704, 764, 775, 780, 783, 785, 786, 1610, 1611, 1620, 1621, 1653, 1654, 1708, 1708, 2168, 2171, 2177, 2188, 2190, 2190, 2192, 2194, 2196, 2197, 2217, 2217, 3426, 3426, 3449, 3449, 3459, 3462, 3492, 3496, 3597, 3605, 3606, 3613, 3750, 3751, 3751, 3752], "q = (1, 0, 1/2) ≡ (0, 1, 1/2)": [41, 41, 54, 54, 58, 58, 74, 74, 77, 77, 96, 96, 102, 102, 111, 111, 115, 115, 125, 125, 127, 127, 134, 134, 139, 139, 139, 139, 154, 154, 159, 159, 163, 163, 165, 165, 179, 179, 190, 190, 200, 200, 208, 208, 208, 208, 231, 231, 233, 233, 246, 246, 249, 249, 296, 296, 322, 322, 341, 341, 349, 349, 351, 351, 353, 353, 388, 388, 396, 396, 398, 398, 406, 406, 411, 411, 419, 419, 453, 453, 459, 459, 460, 460, 462, 462, 465, 465, 467, 467, 473, 473, 481, 481, 482, 482, 501, 501, 514, 514, 524, 524, 550, 550, 579, 579, 598, 598, 644, 644, 682, 682, 703, 703, 771, 771, 779, 779, 786, 786, 1610, 1610, 1621, 1621, 1653, 1653, 1708, 1708, 2170, 2170, 2182, 2182, 2190, 2190, 2194, 2194, 2197, 2197, 2217, 2217, 3426, 3426, 3449, 3449, 3461, 3461, 3494, 3494, 3599, 3599, 3611, 3611, 3750, 3750, 3751, 3751], "q = (1/2, 1/2, 0)": [42, 53, 53, 58, 58, 70, 77, 79, 86, 88, 89, 98, 98, 99, 102, 113, 117, 119, 123, 125, 127, 128, 133, 133, 138, 143, 144, 148, 151, 153, 157, 157, 160, 162, 167, 171, 179, 183, 184, 186, 193, 197, 200, 203, 205, 207, 212, 221, 234, 235, 235, 253, 256, 262, 289, 295, 331, 333, 336, 342, 344, 348, 351, 356, 357, 363, 388, 388, 396, 396, 397, 398, 401, 406, 410, 412, 413, 424, 449, 451, 455, 456, 460, 462, 464, 464, 465, 467, 467, 469, 475, 476, 479, 481, 483, 489, 499, 499, 518, 520, 521, 522, 549, 571, 577, 579, 595, 598, 652, 666, 672, 675, 707, 718, 761, 766, 780, 780, 786, 786, 1610, 1611, 1617, 1619, 1657, 1658, 1706, 1707, 2168, 2169, 2172, 2176, 2190, 2191, 2191, 2195, 2198, 2203, 2216, 2217, 3435, 3436, 3449, 3449, 3454, 3458, 3494, 3497, 3598, 3600, 3606, 3609, 3749, 3749, 3749, 3750], "q = (1/2, 1/2, 1/2)": [50, 50, 58, 58, 66, 66, 81, 81, 87, 87, 89, 89, 96, 96, 108, 108, 119, 119, 121, 121, 129, 129, 135, 135, 138, 138, 145, 145, 150, 150, 156, 156, 164, 164, 171, 171, 183, 183, 186, 186, 191, 191, 197, 197, 213, 213, 217, 217, 229, 229, 242, 242, 262, 262, 292, 292, 332, 332, 339, 339, 347, 347, 355, 355, 358, 358, 388, 388, 396, 396, 402, 402, 402, 402, 407, 407, 420, 420, 451, 451, 454, 454, 462, 462, 464, 464, 465, 465, 470, 470, 472, 472, 481, 481, 486, 486, 499, 499, 520, 520, 521, 521, 558, 558, 578, 578, 597, 597, 660, 660, 672, 672, 713, 713, 763, 763, 783, 783, 784, 784, 1611, 1611, 1618, 1618, 1657, 1657, 1706, 1706, 2168, 2168, 2174, 2174, 2191, 2191, 2192, 2192, 2201, 2201, 2217, 2217, 3436, 3436, 3449, 3449, 3455, 3455, 3496, 3496, 3598, 3598, 3608, 3608, 3749, 3749, 3750, 3750]}, "dispersion_cm-1": {"(ζ, 0, 0)": {"ζ = 0": [0, 0, 0, 43, 46, 49, 64, 70, 72, 79, 84, 93, 99, 102, 113, 113, 119, "…", 3606, 3610, 3748, 3748, 3749, 3749], "ζ = 1/2*": [49, 55, 57, 58, 60, 70, 76, 78, 80, 82, 91, 98, 98, 99, 102, "…", 3607, 3607, 3749, 3749, 3749, 3749], "ζ = 1": [34, 42, 52, 56, 60, 61, 66, 73, 74, 79, 87, 96, 98, 109, 114, "…", 3613, 3750, 3751, 3751, 3752]}, "(0, ζ, 0)": {"ζ = 0": [0, 0, 0, 43, 46, 49, 64, 70, 72, 77, 84, 93, 99, 102, 113, 113, 119, "…", 3610, 3748, 3748, 3749, 3756], "ζ = 1/2*": [26, 29, 45, 53, 58, 62, 63, 71, 72, 72, 80, 87, 98, 105, 107, "…", 3606, 3612, 3749, 3749, 3750, 3754], "ζ = 1": [34, 42, 52, 56, 60, 61, 66, 73, 74, 79, 87, 96, 98, 109, 114, "…", 3613, 3750, 3751, 3751, 3752]}, "(0, 0, ζ)": {"ζ = 0": [0, 0, 0, 43, 46, 50, 64, 70, 72, 77, 84, 93, 99, 102, 113, 113, 119, "…", 3610, 3748, 3748, 3749, 3750], "ζ = 1/4*": [14, 18, 30, 39, 48, 52, 66, 69, 74, 80, 80, 84, 92, 99, 112, "…", 3609, 3748, 3748, 3749, 3750], "ζ = 1/2": [28, 28, 34, 34, 62, 62, 65, 65, 71, 71, 80, 80, 89, 89, 112, 112, 116, 116, 128, 128, 132, 132, 134, 134, 135, 135, 143, 143, 155, 155, "…", 3516, 3516, 3598, 3598, 3608, 3608, 3748, 3748, 3749, 3749]}}, "density_of_states": {"bin_width_cm-1": 200, "percent_of_modes": [27, 18, 24, 8, 0, 0, 0, 0, 5, 0, 6, 2, 0, 0, 0, 0, 0, 6, 4]}, "mean_frequency_cm-1": 879, "mean_frequency_by_element_cm-1": {"Tb": 133, "Fe": 340, "C": 714, "O": 376, "N": 549, "H": 1661}, "debye_temperature_of_the_mean_frequency_K": 1685, "widest_gap_cm-1": 1207, "branch_groups": [{"branches": 54, "range_cm-1": [0, 262], "kinetic_energy_percent": {"N": 36, "O": 30, "C": 13, "Tb": 10}}, {"branches": 2, "range_cm-1": [286, 303], "kinetic_energy_percent": {"O": 74, "H": 11}}, {"branches": 10, "range_cm-1": [314, 365], "kinetic_energy_percent": {"C": 38, "H": 33, "N": 23}}, {"branches": 12, "range_cm-1": [387, 425], "kinetic_energy_percent": {"H": 33, "O": 29, "C": 26, "N": 10}}, {"branches": 18, "range_cm-1": [449, 489], "kinetic_energy_percent": {"C": 63, "N": 33}}, {"branches": 10, "range_cm-1": [499, 585], "kinetic_energy_percent": {"H": 36, "C": 32, "Fe": 17, "N": 11}}, {"branches": 2, "range_cm-1": [595, 599], "kinetic_energy_percent": {"C": 44, "Fe": 43, "N": 11}}, {"branches": 4, "range_cm-1": [640, 687], "kinetic_energy_percent": {"H": 95}}, {"branches": 2, "range_cm-1": [701, 727], "kinetic_energy_percent": {"H": 95}}, {"branches": 6, "range_cm-1": [755, 787], "kinetic_energy_percent": {"H": 95}}, {"branches": 4, "range_cm-1": [1610, 1621], "kinetic_energy_percent": {"H": 93}}, {"branches": 2, "range_cm-1": [1653, 1659], "kinetic_energy_percent": {"H": 93}}, {"branches": 2, "range_cm-1": [1706, 1708], "kinetic_energy_percent": {"H": 93}}, {"branches": 10, "range_cm-1": [2167, 2203], "kinetic_energy_percent": {"C": 55, "N": 45}}, {"branches": 2, "range_cm-1": [2216, 2218], "kinetic_energy_percent": {"C": 56, "N": 44}}, {"branches": 6, "range_cm-1": [3425, 3467], "kinetic_energy_percent": {"H": 95}}, {"branches": 2, "range_cm-1": [3492, 3525], "kinetic_energy_percent": {"H": 93}}, {"branches": 4, "range_cm-1": [3596, 3613], "kinetic_energy_percent": {"H": 95}}, {"branches": 4, "range_cm-1": [3748, 3756], "kinetic_energy_percent": {"H": 94}}], "zero_point_energy_meV_per_atom": 163.4, "vibrational_free_energy_meV_per_atom": {"50 K": 163, "100 K": 162, "200 K": 153, "298 K": 139, "600 K": 67, "1000 K": -74}, "vibrational_entropy_J_per_K_mol_atoms": {"50 K": 1.5, "100 K": 4.8, "200 K": 11.3, "298 K": 16.7, "600 K": 28.5, "1000 K": 38.6}, "isochoric_heat_capacity_J_per_K_mol_atoms": {"50 K": 2.9, "100 K": 6.7, "200 K": 12.1, "298 K": 15.0, "600 K": 18.6, "1000 K": 20.8}, "isochoric_specific_heat_at_298_K_J_per_g_K": 0.881, "mean_on_site_force_constant_N_per_m": {"Tb": 249, "Fe": 530, "C": 722, "O": 579, "N": 654, "H": 273}, "rms_displacement_along_one_axis_at_298_K_Å": null, "rms_displacement_along_one_axis_at_0_K_Å": null, "rms_displacement_by_axis_at_298_K_Å": null}, "structure": {"cell": {"a": 7.35, "b": 12.605, "c": 13.34}, "sites": [["Tb", "4c", 0, 0.3208, 0.25], ["Fe", "4a", 0, 0, 0], ["C", "8f", 0, 0.1387, 0.0544], ["C", "16h", 0.186, 0.0461, 0.589], ["O", "8f", 0, 0.3466, 0.6028], ["O", "8g", 0.2466, 0.7094, 0.25], ["N", "8f", 0, 0.2233, 0.0893], ["N", "16h", 0.1988, 0.4244, 0.1415], ["H", "8f", 0, 0.3158, 0.5358], ["H", "8f", 0, 0.4228, 0.5943], ["H", "16h", 0.1731, 0.3079, 0.691]], "relaxed_in": "r²SCAN+rVV10", "starting_structure": "a calculated one from the Open Quantum Materials Database"}, "ground_state": {"method": "r²SCAN+rVV10", "program": "our DFT code", "energy_above_hull_meV_per_atom": 261, "magnetic_order_without_4f_moments": "antiferromagnetic", "kind_of_order_is_decided_in_this_method": false}, "notes_on_the_results": {"notes": ["The zone's boundary is listed only where a wave doubles the cell. The softest mode there has 30% of its kinetic energy on N, 27% on Tb, 18% on O and 16% on C, and moves the atoms mostly along a. H moves furthest.", "A mode at Γ or on the zone's boundary is too soft, beside the calculation's noise, to be sure of its frequency or that it's real, so the displacements are unsettled and may be far off, and the sums at 50 to 200 K are less sure than the rest.", "The forces are those of its calculated antiferromagnetic order at 0 K.", "The remaining notes are on the crystal's structure and ground state.", "The magnetic order is undecided, since the lowest states are too close to rank with confidence.", "The gap depends on the order: in r²SCAN+rVV10 and on the same k-points, another state, with a net moment of 1.0 μB per formula unit, has a gap that is 0.12 eV narrower."]}, "run_times": {"this_property": ["Our DFT code, r²SCAN+rVV10 single point, 201 runs (spin-polarised): from 82 s (52 atoms, 128 k-points) to 22 min (104 atoms, 64 k-points) on 16 vCPUs, summing to 26 h.", "Our DFT code, PBEsol+U single point, 2 runs (52 atoms, 18 k-points, spin-polarised): 21 to 41 s each on 16 vCPUs.", "Our DFT code, PBEsol+U search for the lowest filling of the orbitals (52 atoms, 4 k-points, spin-polarised, light settings): 2.9 min on 4 vCPUs (Intel Xeon).", "Our DFT code, PBEsol+U relaxation, 2 runs (52 atoms, spin-polarised): 3.2 min (75 k-points, 2 steps) and 7.3 min (18 k-points, 12 steps) on 16 vCPUs (Intel Xeon).", "Our DFT code, PBEsol+U single point with band energies, 2 runs (52 atoms, 75 k-points, spin-polarised): 1.8 min (bands at 26 k-points) and 2.0 min (bands at 59 k-points) on 16 vCPUs (Intel Xeon).", "Our DFT code, PBEsol+U DFPT permittivity and Born charges with their ground state (52 atoms, 32 k-points, 32-point k-mesh for the field's response in a reduced basis, spin-polarised): 9.1 min on 16 vCPUs (Intel Xeon).", "phonopy, phonon spectrum and thermal properties from given force constants (52 atoms): 16 s on 4 vCPUs (AMD EPYC).", "phonopy, phonon density of states from given force constants (52 atoms): 6 s on 4 vCPUs (AMD EPYC).", "phonopy, phonon dispersion from given force constants (52 atoms): 3 s on 4 vCPUs (AMD EPYC).", "Together these used 425 vCPU-hours."]}}